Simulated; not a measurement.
{"material": "amorphous Bi₅₃Pb₃₃Ta₁₄ oxide", "family": "optical oxide films and glasses", "design": {"base": "Bi", "second": "Pb", "second_percent": 33, "third": "Ta", "third_percent": 14, "fourth": null, "fourth_percent": 0}, "nominal_atomic_percent": {"Bi": 21.41, "O": 59.6, "Pb": 13.33, "Ta": 5.66}, "method": "One cell of this glass, which learned potentials quenched from the melt and DFT then relaxed. One cell's values scatter about the glass's. Springs kept the hot anions from pairing. So fast a quench leaves more disorder than a real glass has, and the composition may really crystallise or unmix. VASP then calculated the cells in r²SCAN+rVV10 at one k-point, without spin. A cell counts as relaxed if no force is over 0.15 eV/Å. A learned potential proposes how the ions follow a strain or a field, and directions in which it slides are pinned. That can leave one cell's modulus a fifth too high. The moduli are Voigt's averages, an upper bound. Neighbours are counted within 1.32 times the cation's usual distance to its three nearest anions, and their means are over the cations. The mean bond length averages each kind of bond's median. The formation energy is from the elements' crystals and molecules, whose runs had their own cutoff and k-meshes, with no correction. The electrons' responses are plain r²SCAN's. ε∞ and the Born charges are from our DFT code, by perturbation theory on a 3×3×3 mesh, and the ions' part of κ from its r²SCAN+rVV10 forces at one k-point. For the charges and the ions' part, our DFT code first relaxed each cell's atoms and volume again, in r²SCAN+rVV10. ε∞, the other values and any relaxed structure shown are of the cells as VASP had relaxed them. The spectrum is VASP's, of independent electrons on a 2×2×2 mesh, with the empty bands raised by HSE06's shift. Tauc's line is fitted where α is 30,000 to 200,000 per cm, and no gap is given where it ends well below the cells' lowest transitions. The index is at 633 nm, from our DFT code's ε∞, with that spectrum's dispersion.", "check_against_measurements": {"summary": "Against measurements on dense films and bulk glasses of oxides and oxynitrides, this method's mean error, and its root-mean-square error in a change, were: density 1% low and 5% (45 cases); Young's modulus 18% low and 21% (29 cases); index 1% high and 3% (34 cases); dielectric constant κ 3% low and 37% (76 cases); Tauc gap 13% low and 23% (31 cases, and 1 with no value). Over amorphous materials of all sorts, they were 1% high and 2% for 50 bond lengths, and 1% high and 13% for 53 coordination numbers. No formation energy or thermal conductivity was compared. Those cases had ε∞, the Born charges and the forces from VASP, so the index and κ with our DFT code's haven't been compared with measurements.", "properties": {"density": {"bar": "met", "least_change_taken_as_resolved": "12%"}, "Young's modulus": {"bar": "missed, with an error in a change of 21% (23% among films), against a bar of 11% and 64% for predicting no change", "least_change_taken_as_resolved": "26%"}, "refractive index": {"bar": "missed, with an error in a change of 4.1% among films, against a bar of 3.5% and 19% for predicting no change", "least_change_taken_as_resolved": "7%"}, "dielectric constant κ": {"bar": "missed, with an error in a change of 37% (45% among films), against a bar of 15% and 90% for predicting no change", "least_change_taken_as_resolved": "57%"}, "Tauc gap": {"bar": "missed, with an error in a change of 23%, against a bar of 9% and 39% for predicting no change", "least_change_taken_as_resolved": "26%"}, "mean bond length": {"bar": "missed, with an error in a change of 2.7% among films, against a bar of 2% and 22% for predicting no change", "least_change_taken_as_resolved": "4%"}, "mean coordination number": {"bar": "missed, with an error in a change of 13% (15% among films), against a bar of 10% and 69% for predicting no change", "least_change_taken_as_resolved": "17%"}}}, "doubts": ["Our DFT code's relaxation rearranged it, moving an atom by 1.3 Å, so the ions' part of its κ is of a different structure from its other values."], "atoms_in_the_cell": {"Bi": 22, "O": 61, "Pb": 13, "Ta": 6}, "density_g_per_cm3": 8.036, "youngs_modulus_gpa": null, "mean_coordination": 4.756, "mean_bond_length_angstrom": 2.246, "formation_energy_ev_per_atom": -1.616, "static_dielectric_constant": 26.953, "refractive_index": 2.266, "tauc_gap_ev": 3.191, "bulk_modulus_gpa": null, "shear_modulus_gpa": null, "electronic_dielectric_constant": 4.77, "hse06_gap_between_levels_at_gamma_ev": 3.259, "failures": [], "structure_from_the_learned_potential": {"cubic_cell_side_angstrom": 12.645, "positions_angstrom": {"Bi": [[0.607, 3.162, 10.549], [9.158, 0.087, 4.991], [5.727, 8.112, 10.909], [1.05, 0.008, 9.232], [4.718, 4.321, 9.024], [8.042, 6.221, 8.506], [7.26, 9.343, 7.342], [4.111, 11.087, 11.572], [7.138, 6.404, 4.743], [7.009, 11.969, 10.09], [11.536, 6.088, 12.108], [6.787, 2.412, 11.74], [0.601, 0.2, 0.055], [7.33, 2.1, 7.68], [0.329, 7.4, 2.889], [12.633, 3.989, 2.535], [2.347, 6.776, 10.758], [10.575, 7.544, 5.839], [6.438, 9.782, 1.318], [4.283, 7.122, 1.457], [1.375, 8.991, 6.295], [10.476, 10.835, 1.033]], "O": [[6.748, 4.743, 9.315], [3.902, 6.344, 12.062], [6.442, 0.3, 11.88], [11.618, 3.088, 7.053], [4.733, 4.347, 4.468], [5.095, 5.216, 1.972], [1.798, 11.714, 11.168], [2.054, 8.244, 2.122], [5.821, 2.596, 1.332], [4.964, 11.67, 9.512], [10.89, 0.428, 0.62], [1.492, 5.572, 2.842], [5.136, 2.787, 7.647], [0.71, 10.325, 4.865], [5.837, 8.524, 3.041], [2.182, 4.659, 10.644], [0.981, 7.318, 5.109], [1.741, 2.179, 11.985], [6.093, 7.859, 0.4], [7.43, 1.543, 9.698], [12.073, 8.697, 7.061], [12.103, 10.946, 12.285], [6.919, 8.591, 5.396], [3.553, 9.515, 4.399], [2.979, 0.091, 4.156], [7.497, 4.226, 3.32], [0.612, 0.94, 6.07], [12.059, 4.051, 11.974], [6.674, 0.164, 7.306], [11.527, 5.927, 1.532], [10.643, 1.597, 4.757], [11.987, 4.643, 4.463], [3.691, 9.085, 11.009], [11.041, 8.862, 10.017], [10.042, 11.655, 3.274], [8.896, 2.235, 12.402], [10.202, 3.643, 2.54], [10.08, 8.479, 0.132], [5.905, 11.272, 3.704], [11.774, 0.428, 8.35], [1.396, 2.46, 3.546], [9.205, 10.86, 11.32], [0.817, 6.868, 12.177], [10.945, 11.828, 5.768], [6.462, 7.607, 8.187], [9.094, 6.545, 3.982], [0.081, 12.415, 3.354], [8.105, 8.052, 10.471], [9.451, 1.091, 7.037], [11.991, 10.017, 2.35], [4.427, 10.229, 1.167], [7.924, 5.589, 6.487], [5.488, 1.985, 3.929], [9.206, 8.3, 7.213], [12.411, 0.855, 10.864], [0.455, 10.699, 8.901], [6.225, 10.12, 11.499], [5.33, 10.267, 6.453], [2.375, 4.606, 5.98], [10.679, 9.224, 4.648], [4.649, 3.082, 10.688]], "Pb": [[0.61, 9.612, 10.955], [2.412, 10.345, 2.587], [10.959, 10.385, 8.078], [9.302, 1.67, 1.826], [9.115, 5.553, 1.925], [4.584, 12.221, 7.346], [0.312, 5.053, 6.466], [3.129, 6.022, 4.479], [4.771, 0.393, 2.636], [3.789, 2.729, 5.664], [3.435, 3.703, 12.464], [10.05, 0.714, 11.081], [9.896, 3.817, 4.861]], "Ta": [[5.387, 9.725, 4.556], [11.368, 1.31, 6.733], [9.55, 9.041, 11.108], [11.608, 10.77, 4.07], [5.786, 3.663, 2.914], [1.271, 0.798, 4.314]]}}, "structure_relaxed_by_dft": {"cubic_cell_side_angstrom": 12.456, "positions_angstrom": {"Bi": [[0.654, 3.131, 10.277], [8.845, 0.053, 4.962], [5.57, 8.062, 10.701], [1.061, 0.024, 9.004], [4.618, 4.336, 8.919], [8.022, 6.015, 8.396], [7.066, 9.063, 7.331], [4.047, 11.082, 11.496], [7.028, 6.267, 4.645], [6.931, 11.802, 9.978], [11.58, 6.126, 11.89], [6.664, 2.501, 11.502], [0.617, 0.26, 0.097], [7.095, 2.127, 7.522], [0.328, 7.246, 3.027], [0.073, 3.915, 2.513], [2.396, 6.741, 10.304], [10.406, 7.343, 5.778], [6.419, 9.606, 1.291], [4.141, 7.129, 1.356], [1.403, 8.987, 6.321], [10.307, 10.694, 0.975]], "O": [[6.75, 4.427, 9.099], [4.099, 6.348, 11.466], [6.347, 0.383, 11.751], [11.411, 3.04, 6.988], [4.726, 4.146, 4.524], [4.85, 5.267, 2.159], [1.823, 11.591, 10.933], [2.039, 8.087, 2.175], [5.195, 2.694, 1.221], [4.859, 11.484, 9.433], [10.778, 0.474, 0.594], [1.586, 5.47, 2.941], [4.851, 2.67, 7.624], [0.662, 10.324, 4.879], [5.595, 8.223, 2.985], [2.208, 4.644, 10.066], [1.107, 7.208, 5.203], [1.766, 2.247, 11.824], [6.089, 7.709, 0.334], [7.257, 1.584, 9.553], [11.884, 8.538, 6.983], [12.021, 10.774, 12.14], [6.838, 8.418, 5.293], [3.386, 9.405, 4.37], [2.942, 12.44, 4.051], [7.391, 4.158, 2.996], [0.559, 0.823, 6.069], [11.872, 4.059, 11.665], [6.497, 0.121, 7.196], [11.55, 5.896, 1.519], [10.401, 1.531, 4.714], [11.841, 4.628, 4.428], [3.583, 9.086, 10.88], [10.96, 8.603, 9.948], [9.786, 11.462, 3.233], [8.825, 2.359, 12.17], [10.157, 3.625, 2.452], [9.743, 8.345, 0.161], [5.852, 11.009, 3.682], [11.496, 0.353, 8.285], [1.376, 2.376, 3.638], [9.156, 10.746, 11.12], [1.155, 6.657, 11.98], [10.649, 11.598, 5.76], [6.297, 7.198, 7.946], [8.973, 6.463, 3.832], [12.447, 12.259, 3.246], [7.966, 8.032, 10.077], [9.194, 1.087, 7.008], [11.79, 9.785, 2.349], [4.357, 9.968, 1.197], [8.026, 5.454, 6.334], [5.661, 1.857, 3.779], [9.048, 8.103, 7.182], [12.268, 0.883, 10.688], [0.519, 10.494, 8.646], [6.176, 10.085, 11.474], [5.141, 9.939, 6.418], [2.427, 4.52, 6.077], [10.451, 9.053, 4.618], [4.567, 3.105, 10.608]], "Pb": [[0.718, 9.477, 10.763], [2.293, 10.224, 2.501], [10.736, 10.22, 7.963], [9.168, 1.699, 1.769], [9.041, 5.519, 1.761], [4.424, 11.95, 7.251], [0.344, 4.993, 6.473], [3.209, 5.974, 4.529], [4.741, 0.345, 2.537], [3.598, 2.627, 5.675], [3.369, 3.822, 12.386], [9.933, 0.834, 10.822], [9.725, 3.792, 4.755]], "Ta": [[5.239, 9.482, 4.495], [11.109, 1.263, 6.66], [9.4, 8.905, 10.896], [11.353, 10.595, 4.026], [5.626, 3.601, 2.865], [1.228, 0.674, 4.304]]}}, "notes_on_the_results": {"why_null": "Values of youngs_modulus_gpa, bulk_modulus_gpa and shear_modulus_gpa that aren't known to be sound are left out."}, "run_times": ["r²SCAN response to a field in our DFT code, 8 runs (98 to 104 atoms): 49 to 70 s each on one H100.", "r²SCAN+rVV10 relaxation in our DFT code, 4 runs (98 to 104 atoms): 122 to 326 s each on 8 vCPUs (AMD EPYC).", "r²SCAN+rVV10 force constants in our DFT code, along moves proposed by the learned potential PET-MAD-S 1.6, 4 runs (98 to 104 atoms): 217 to 427 s each on 8 vCPUs (AMD EPYC, Intel Xeon)."]}